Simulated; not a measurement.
{"formula": "Ga4GeSb2Te", "space_group": "I-42m", "property": "dielectric response", "method": {"name": "r²SCAN perturbation theory for the field, and r²SCAN+rVV10 finite displacements for the vibrations, at 0 K", "program": "dft", "known_error": "In our tests against measurements, in r²SCAN, electronic permittivities of main-group and closed-shell compounds were typically 4% too high (65 crystals), and static ones under 20 were 4% off (85, mostly measured at room temperature)."}, "notes": ["In our tests on crystals that have gaps under 1.5 eV and no Pb or Bi, the electronic permittivity was up to 40% off.", "The indices and the reflectance, at normal incidence, hold well below the gap and above the vibrations, and the polarisability is by Clausius and Mossotti's relation. A single permittivity is a mean over directions, and the single index and the reflectance follow from the mean electronic permittivity. The principal indices are listed lowest first, and the birefringence is their spread.", "Tensors have x along a and y in the plane of a and b, and a Born tensor is that of the atom at its site's listed position, with a row for each direction of the field.", "The listed frequencies are harmonic, at Γ and transverse, with each degenerate set given once. Stability away from Γ wasn't calculated.", "The static permittivity is for a cell that keeps its shape, so it leaves out any part from a piezoelectric strain.", "The remaining notes are on the crystal's structure and ground state.", "The ground state's two gaps alone don't show whether spin–orbit coupling has inverted the bands.", "Without spin–orbit coupling, a narrow gap in r²SCAN+rVV10 of a compound of Sb, Te, Hg or Tl can be too wide as well as too narrow.", "With spin–orbit coupling a gap in r²SCAN+rVV10 is usually too narrow, unless the bands are inverted, so it needn't be nearer the real one than the gap without."], "caution": "Some of these results are doubtful; see the notes after them.", "values": {"static_permittivity": 16.4, "electronic_permittivity": 14.5, "ionic_permittivity": 1.9, "refractive_index": 3.81, "principal_refractive_indices": [3.798, 3.818, 3.818], "birefringence": 0.02, "reflectance_below_the_gap": 0.341, "electronic_polarisability_Å3_per_formula_unit": 42.7, "static_permittivity_tensor": [[16.6, 0, 0], [0, 16.6, 0], [0, 0, 16.2]], "electronic_permittivity_tensor": [[14.6, 0, 0], [0, 14.6, 0], [0, 0, 14.4]], "born_charges_e": [{"site": "Ga", "mean": 1.81, "tensor": [[1.84, -0.04, -0.17], [-0.04, 1.84, -0.17], [-0.16, -0.16, 1.73]]}, {"site": "Ge", "mean": -0.93, "tensor": [[-1.12, 0, 0], [0, -1.12, 0], [0, 0, -0.56]]}, {"site": "Sb", "mean": -1.74, "tensor": [[-1.64, 0.1, 0], [-0.1, -1.64, 0], [0, 0, -1.96]]}, {"site": "Te", "mean": -2.81, "tensor": [[-2.99, 0, 0], [0, -2.99, 0], [0, 0, -2.44]]}], "infrared_active_frequencies_cm-1": [57, 82, 89, 138, 148, 181, 190, 220, 262, 275], "permittivity_that_each_adds": [0.03, 0.01, 0.03, 0.44, 0.12, 0.21, 0.35, 0.45, 0.17, 0.08], "other_optical_frequencies_cm-1": [83, 167, 186, 212, 220], "highest_polar_longitudinal_frequency_cm-1": 278}, "structure": {"cell": {"a": 6.023, "c": 12.047}, "sites": [["Ga", "8i", 0.228, 0.228, 0.1222], ["Ge", "2a", 0, 0, 0], ["Sb", "4d", 0, 0.5, 0.25], ["Te", "2b", 0, 0, 0.5]], "relaxed_in": "r²SCAN+rVV10", "starting_structure": "a calculated one, made by putting other elements into a structure from the Materials Project or the Crystallography Open Database and relaxing it with the learned potential PET-OMat"}, "ground_state": {"method": "r²SCAN+rVV10", "program": "dft", "energy_above_hull_meV_per_atom": 5, "magnetic_order": "none"}, "notes_on_the_results": {"notes": ["Of the 1.90 that the ions add to the mean permittivity, 0.45 comes from the vibration at 220 cm⁻¹ (kinetic energy 60% Ga and 39% Sb), 0.44 from that at 138 cm⁻¹ (49% Te, 21% Sb, 17% Ge and 14% Ga) and 0.35 from that at 190 cm⁻¹ (47% Sb, 38% Ga and 14% Ge). The polar vibrations' mean frequency, weighted by what each adds and taken over inverse squares, is 178 cm⁻¹. That leaves out those under 138 cm⁻¹, which together add only 0.07.", "The lowest optical vibration's kinetic energy is 47% Ga, 26% Sb and 20% Te, and the highest one's 49% Ge and 48% Ga.", "Spin–orbit coupling may invert the bands, and these values, which leave it out, could then be far off."]}, "run_times": {"this_property": ["r²SCAN+rVV10 finite-difference Γ-point phonons with their ground state (8 atoms, 200 k-points): 3.8 min on 16 vCPUs (AMD EPYC).", "r²SCAN DFPT permittivity and Born charges with their ground state (8 atoms, 200 k-points, 4,320-point k-mesh for the field's response in a reduced basis): 49 min on 32 vCPUs (Intel Xeon).", "Together these used 27 vCPU-hours."]}}